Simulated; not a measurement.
{"formula": "Cu2Al2Te3Se", "space_group": "C2", "property": "point defect", "of": {"defect": "Cr on Cu's site"}, "method": {"name": "DD-RSH-CAM supercell at one k-point, with the atoms held where r²SCAN+rVV10 left them after a search in PBEsol, and corrected for its size", "program": "Our DFT code for the hybrid's energies, with VASP 6.6.1 for the search and the defect's orbitals, our DFT code for the band gap and the permittivities, and pydefect 0.10.1 for the correction", "known_error": "Only four levels of V to Ni in semiconductors were checked, which were 0.5 eV from measured ones on average and up to 1.2. Those checks against measurement, and any on this hybrid's levels in the notes, took its energies from VASP, and weren't repeated with our DFT code's, which are used here."}, "notes": ["Charges from +3 to −3 were calculated, in a supercell of 48 atoms whose images lie 11.0 Å apart. There, at one mean-value k-point, away from Γ, VASP relaxed 38 defect structures with PBEsol, and then, with r²SCAN+rVV10, the best at each charge that the defect held. A relaxation stops, often at its first step in the second functional, once it is predicted to gain under 4 meV more in the first or 8 meV in the second, and that gain is counted. One that runs out of steps may have up to 50 meV left. The size correction (after Kumagai and Oba) uses a static permittivity of 9.7 to 10.1 by axis.", "Where Cr has a partly filled d or f shell, its levels are less sure, since its structures and spins come from semilocal functionals, and a hybrid too can misplace such a shell.", "Only the nearest neighbours are listed, so longer bonds may be left out.", "The remaining notes are on the crystal's structure and ground state.", "r²SCAN+rVV10 puts Cu's and Ag's filled d levels too high, so such a compound's gap is typically 0.6 to 1.1 eV too narrow, and can close."], "values": {"host_band_gap_eV": 2.48, "stable_charges": [1, 0], "transition_levels": [{"charges": "+1/0", "above_valence_band_eV": 0.84, "below_conduction_band_eV": 1.64}]}, "structure": {"cell": {"a": 13.076, "b": 5.901, "c": 5.909, "beta": 116.39}, "sites": [["Cu", "4c", 0.1195, 0, 0.8569], ["Al", "4c", 0.1204, 0.474, 0.3827], ["Te", "2a", 0, 0.7421, 0], ["Te", "4c", 0.2498, 0.7359, 0.7594], ["Se", "2b", 0, 0.236, 0.5]], "relaxed_in": "r²SCAN+rVV10", "starting_structure": "a calculated one from the Open Quantum Materials Database"}, "ground_state": {"method": "r²SCAN+rVV10", "program": "our DFT code", "energy_above_hull_meV_per_atom": 13, "magnetic_order": "none"}, "notes_on_the_results": {"notes": ["VASP then ran DD-RSH-CAM on seven of the defect's structures and on the perfect cell, with the atoms held. Those are the states that were stable in r²SCAN or might become so, with any other spin that lay lowest in PBEsol but that neither of the two could hold, and the hybrid hasn't tested any other charge. The valence-band top is the perfect cell's highest level, moved by r²SCAN's step from its k-point to the true top, and the gap of 2.5 eV is DD-RSH-CAM's by our DFT code. These values leave out spin–orbit coupling, which narrows the ground state's gap by 0.10 eV. DD-RSH-CAM's share of exact exchange falls from 100% at short range to 12% at long range, which is the inverse of the crystal's electronic permittivity, and is half way between at 0.4 Å. In our tests DD-RSH-CAM gives Cu₂O its measured gap, but makes those of CuCl, CuBr and CuI 0.5 to 0.8 eV too wide. Our DFT code then ran each of VASP's DD-RSH-CAM supercells again, with its own PAW files, starting from VASP's spins, and sought no other spin. The hybrid's energies and forces, the potentials for its size corrections and the perfect cell's levels are all our DFT code's. VASP's runs give only the shapes and heights of the defect's orbitals, which decide whether a state counts, and the atoms' shares of the spin.", "As the Fermi level rises through the gap, the defect's charge goes from +1 to 0. (+1/0) lies 0.84 eV above the valence-band top and 1.64 eV below the conduction-band bottom. No negative state was found to be stable in the gap (though the crossing (0/−2) lies only 0.16 eV inside the conduction band).", "Counting from the valence-band top, the study from r²SCAN+rVV10's energies, in HSE06's gap of 2.0 eV, has (+1/0) at 0.58 eV. That puts (+1/0) 1.46 eV below HSE06's conduction-band bottom.", "At a charge of +1, with four unpaired electrons and 96% of the atoms' spin on one Cr, it has 1 Se at 2.50 Å and 3 Te at 2.65 to 2.71 Å, where Cu had 1 Se at 2.43 Å and 3 Te at 2.57 Å. At a charge of 0, with five unpaired electrons and 95% of the atoms' spin on one Cr, it has 1 Se at 2.52 Å and 3 Te at 2.70 Å, where Cu had 1 Se at 2.43 Å and 3 Te at 2.57 Å.", "In DD-RSH-CAM some of the charge is in a band at a charge of +3 and +2, so those are left out."]}, "run_times": {"this_property": ["Our DFT code, r²SCAN DFPT permittivity and Born charges with their ground state (8 atoms, 128 k-points, further k-points of its own for the field's response): 50 s on 16 vCPUs (AMD EPYC).", "Our DFT code, RPA@r²SCAN dielectric matrix at one q-point with its ground state (8 atoms, 4 k-points, 852 empty bands, 150 eV screening cutoff): 18 s on 16 vCPUs (AMD EPYC).", "Our DFT code, DD-RSH-CAM single point (8 atoms, 75 k-points): 95 s on 16 vCPUs (AMD EPYC).", "Our DFT code, DD-RSH-CAM's screened stand-in single point with band energies (8 atoms, 75 k-points, bands at 3 k-points): 2.3 min on 16 vCPUs (AMD EPYC).", "Our DFT code, r²SCAN single point, 2 runs (8 atoms): 12 s (48 k-points) and 21 s (200 k-points) on 4 vCPUs (AMD EPYC).", "Our DFT code, r²SCAN single point with band energies, 3 runs (8 atoms): from 11 s (48 k-points, bands at 20 k-points) to 24 s (48 k-points, bands at 106 k-points) on 4 vCPUs (AMD EPYC), summing to 57 s.", "Our DFT code, HSE06 single point with band energies (8 atoms, 75 k-points, bands at 3 k-points): 2.0 min on 16 vCPUs (AMD EPYC).", "Our DFT code, r²SCAN DFPT Γ-point phonons, permittivity and Born charges with their ground state (8 atoms, 128 k-points, further k-points of its own for the field's response): 1.7 min on 16 vCPUs (AMD EPYC).", "pydefect, finite-size charge corrections, 54 runs: 2 to 4 s each on 4 vCPUs, summing to 2.4 min.", "Our DFT code, DD-RSH-CAM single point of a supercell, 8 runs (48 atoms, 1 k-point): from 6.6 min to 32 min (both of those: spin-polarised) on 4 vCPUs (Intel Xeon), summing to 2.0 h.", "Its runs, timed or not, include those on the perfect crystal, and the semilocal search for the defect's structures."]}}